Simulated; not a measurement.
{"formula": "Fe6RhPt", "space_group": "P4/mmm", "property": "plasma frequency and Fermi velocity", "method": {"name": "r²SCAN", "program": "The DFT code and BoltzTraP2 26.3.1", "known_error": "In our tests on 28 metals, its plasma frequencies missed the measured ones by 13% in the median and were mostly too high, most of all in the magnets Fe and FeSn, at 1.7 and 2.6 times the measured."}, "notes": ["BoltzTraP2 interpolated the bands from 468 irreducible k-points. The sums over the Fermi surface are at 300 K, without spin–orbit coupling. The plasma frequency is Drude's, unscreened. All electrons are taken to have one mean free path λ, which isn't calculated. Correlations that make electrons heavier are left out.", "These are the figures of the magnetic order that is given, and can change much with that order.", "The remaining notes are on the crystal's structure and ground state.", "r²SCAN puts the magnetic metals Cr, Fe and Co too low in energy beside many of their compounds, so one that has been made can seem unstable, most of all where that element is among its competing phases.", "The magnetic orders were compared without spin–orbit coupling, which is strong on Rh, and can change which is lowest.", "r²SCAN can give a metal moments that are too large, or that the real one lacks, and can choose the wrong order."], "caution": "The crystal's structure or ground state is in some doubt; see the notes after the results.", "values": {"plasma_frequency_eV": 5.38, "rms_fermi_velocity_1e5_m_per_s": 5.56, "resistivity_times_mean_free_path_1e-16_ohm_m2": 13.1, "lowest_plasma_frequency_eV": 5.28, "highest_plasma_frequency_eV": 5.43, "resistivity_times_mean_free_path_along_best_axis_1e-16_ohm_m2": 11.9, "resistivity_times_mean_free_path_along_worst_axis_1e-16_ohm_m2": 13.7, "spin_polarisation_of_current_percent": 79}, "structure": {"cell": {"a": 4.186, "c": 5.846}, "sites": [["Fe", "1a", 0, 0, 0], ["Fe", "1b", 0, 0, 0.5], ["Fe", "4i", 0, 0.5, 0.246], ["Rh", "1c", 0.5, 0.5, 0], ["Pt", "1d", 0.5, 0.5, 0.5]], "relaxed_in": "r²SCAN", "starting_structure": "a guess, made by putting other elements into another crystal's structure, and relaxing or resizing it with learned potentials"}, "ground_state": {"method": "r²SCAN", "program": "dft", "energy_above_hull_meV_per_atom": 19, "magnetic_order": "ferromagnetic"}, "notes_on_the_results": {"notes": ["The plasma frequency is 5.43 eV in the ab plane and 5.28 along c, with a root mean square of 5.38.", "The resistivity times λ is 13.7 × 10⁻¹⁶ Ω m² in the ab plane and 11.9 along c, with a harmonic mean of 13.1.", "The mean plasma frequency is 5.09 eV for the majority spin and 1.76 eV for the minority spin, which add in squares. In these sums the two spins have 0.13 and 0.33 states per eV and atom, with root-mean-square velocities of 9.77 and 2.15 × 10⁵ m/s. With one relaxation time, the current's spin polarisation is 79%, in favour of the majority spin.", "The remaining notes are on the crystal's structure and ground state.", "The crystal's relaxation moved far from the starting structure."]}, "run_times": {"this_property": ["r²SCAN single point with band energies, 6 runs (8 atoms, 864 k-points, spin-polarised): from 19 s (bands at 84 k-points) to 35 s (bands at 320 k-points) on 16 vCPUs (Intel Xeon), summing to 2.9 min.", "BoltzTraP2, band interpolation and Boltzmann transport, 3 runs (8 atoms, 16 bands): from 20 s (84 irreducible k-points) to 35 s (468 irreducible k-points) on 4 vCPUs, summing to 83 s.", "Together these used 52 vCPU-minutes."]}}